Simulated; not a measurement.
{"formula": "BaFeO2Br", "space_group": "C2/m", "property": "magnetic ground state among collinear orders", "method": {"name": "r²SCAN+U (U = 2.5 eV on Fe)", "program": "dft", "known_error": "On oxides and halides with a U in our tests, it told rightly whether a magnet has a net moment or is an antiferromagnet in 158 of 184, missed measured ordered moments by 0.3 μB on average, and gave an order to 10 of 11 that really have none. Its competing phases and elements may have used any of our builds. Put on one zero, their energies agreed within 0.13 meV per atom in nine of ten, but about one magnetic run in fifty ended in another state."}, "notes": ["The moments are spins alone, and a site's is that within a sphere whose radius is about 0.4 of its atom's shortest bond.", "A label such as O1 counts that element's sites, in the structure's order.", "In our tests on oxides, the gap in r²SCAN with a U missed measured ones by 0.5 eV on average, and was about as often too wide as too narrow."], "caution": "Some of these results are doubtful; see the notes after them.", "values": {"magnetic_order": "antiferromagnetic", "kind_of_order_is_decided_in_this_method": true, "net_moment_μB_per_formula_unit": 0.0, "site_moments_μB": {"Fe": [3.82, -3.82], "O1": [0.13, -0.13], "O2": [0.05, -0.05]}, "list_of_orders": [{"order": "spins opposed in all of the Fe–Fe pairs at 2.89 Å, half at 3.06 Å, all at 4.07 Å, all at 7.46 Å and none at 10.30 Å", "energy_meV_per_magnetic_atom": -78}, {"order": "the ground state's order (spins opposed in all of the Fe–Fe pairs at 2.89 Å, half at 3.06 Å, all at 4.07 Å, none at 7.46 Å and all at 10.30 Å)", "energy_meV_per_magnetic_atom": -78}, {"order": "spins opposed in all of the Fe–Fe pairs at 2.89 Å, half at 3.06 Å, all at 4.07 Å, none at 7.46 Å and none at 10.30 Å", "energy_meV_per_magnetic_atom": -78}, {"order": "spins opposed in none of the Fe–Fe pairs at 2.89 Å, half at 3.06 Å, all at 4.07 Å, all at 7.46 Å and none at 10.30 Å", "energy_meV_per_magnetic_atom": -66}, {"order": "parallel spins", "energy_meV_per_magnetic_atom": 0}]}, "structure": {"cell": {"a": 10.283, "b": 4.074, "c": 10.509, "beta": 102.22}, "sites": [["Ba", "4i", 0.0974, 0, 0.2709], ["Fe", "4i", 0.3615, 0, 0.9986], ["O", "4i", 0.1828, 0, 0.0351], ["O", "4i", 0.4789, 0, 0.8702], ["Br", "4i", 0.1636, 0, 0.615]], "relaxed_in": "r²SCAN+U (U = 2.5 eV on Fe)", "starting_structure": "a guess, made by putting other elements into a structure that a learned potential had relaxed, and scaling its cell"}, "ground_state": {"method": "r²SCAN+U", "program": "dft", "energy_above_hull_meV_per_atom": 82}, "notes_on_the_results": {"notes": ["By their coarse meshes of k-points, the list's energies can be several meV off.", "Spins are opposed in all of the Fe–Fe pairs at 2.84 Å and in half at 3.07 Å. The spins form (110) layers 1.1 to 2.7 Å apart, two up and two down. The pairs that O bridges at over 140° are Fe–O–Fe at 4.07 Å (152°), all opposed.", "This is the lowest state found from 14 collinear starts. The list's distances and energies, per Fe, are from rougher runs with fewer k-points, on the structure relaxed from parallel spins. With the two compared states relaxed and with the full k-points, this state lies 88 meV per Fe below parallel spins. The list leaves out further states, from −66 up.", "In its magnetic order, a distortion strains the crystal by up to 0.3% and shifts atoms by up to 0.02 Å, which is averaged out in the structure that is given. Before that averaging, Fe has 5 O at 1.91 to 2.12 Å."]}}